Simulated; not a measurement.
{"formula": "Cs4TlSbCl12", "space_group": "I4_1/amd", "property": "surface energy and band edges", "of": {"face": "(1 1 0)", "termination": "half a plane of Cl, with 2 Cl at 0.15 Å, 2 Cs at 1.69 Å, TlSbCl4 at 1.85 Å, 2 Cs at 2.00 Å, 2 Cl at 3.54 Å and 4 Cl at 3.67 Å beneath it as cut"}, "method": {"name": "r²SCAN+rVV10 on a slab, with HSE06 for the band edges that are marked so", "program": "dft", "known_error": "In our tests on ten faces, ionisation energies were on average 0.4 eV off in HSE06 and 0.8 in r²SCAN, and up to 1.1 and 1.7 too low (MgO), and seven faces' affinities 0.3 and 0.4 eV off on average, and up to 0.9 and 1.2; the surface energy is untested."}, "notes": ["The cut leaves half of one plane on each side, and a face that ends in a whole plane can have very different values.", "The cut breaks 15.9 Cs–Cl (3.48 to 3.81 Å) bonds per nm², for the two new faces together.", "The slab is bare and stoichiometric. A learned potential (PET-OMat) chose its cut and starting positions, from which r²SCAN+rVV10 relaxed it, with its middle held. A reconstruction may have been missed.", "The remaining notes are on the crystal's structure and ground state.", "The gap of a halide in r²SCAN+rVV10 is typically 25 to 35% too narrow, by our tests."], "caution": "The crystal's structure or ground state is in some doubt; see the notes after the results.", "structure": {"origin_choice": 2, "cell": {"a": 10.295, "c": 20.681}, "sites": [["Cs", "16f", 0.2282, 0, 0], ["Tl", "4a", 0, 0.75, 0.125], ["Sb", "4b", 0, 0.25, 0.375], ["Cl", "8e", 0, 0.25, 0.2591], ["Cl", "8e", 0, 0.25, 0.7494], ["Cl", "16h", 0, -0.0036, 0.871], ["Cl", "16h", 0, 0.0173, 0.3762]], "relaxed_in": "r²SCAN+rVV10", "starting_structure": "a calculated one from the Materials Project", "slab": {"atoms": 108, "thickness_A": 21.8, "surface_cell": {"a": 12.65, "b": 12.65, "gamma": 109.7}}}, "values": {"surface_energy_J_per_m2": 0.21, "ionisation_energy_eV": 7.07, "electron_affinity_eV": 5.87, "ionisation_energy_hse06_eV": 7.53, "electron_affinity_hse06_eV": 5.6, "gap_at_face_eV": 1.2, "tensile_surface_stress_averaged_over_directions_N_per_m": 0.0, "outer_atoms_move_out_from_slab_middle_A": {"Cl": -0.03}}, "ground_state": {"method": "r²SCAN+rVV10", "program": "dft", "energy_above_hull_meV_per_atom": 0, "magnetic_order": "none"}, "notes_on_the_results": {"notes": ["The values leave out spin–orbit coupling, which takes the crystal's gap from 1.20 to 1.20 eV, and can move both band edges.", "The remaining notes are on the crystal's structure and ground state.", "Learned potentials relaxed some other structures of this formula and put them higher, and DFT didn't calculate them, so one may still be lower."]}, "run_times": {"this_property": ["The learned potential PET-OMat, first guess at the structure, which DFT may not use (36 atoms): 12 s on 4 vCPUs (AMD EPYC).", "The learned potential PET-OMat, screening and relaxations of candidate slabs, 4 runs: from 67 s (at most 128 atoms, 1 face) to 10 min (at most 128 atoms, 12 faces) on 16 vCPUs, summing to 19 min.", "r²SCAN+rVV10 relaxation in a fixed cell, 10 runs (cell with vacuum): from 51 s (72 atoms, 4 k-points, 5 steps) to 3.2 min (108 atoms, 6 k-points, 5 steps) on 16 vCPUs, summing to 16 min.", "r²SCAN+rVV10 single point, 18 runs: from 15 s (36 atoms, 20 k-points) to 2.5 min (108 atoms, 6 k-points, cell with vacuum) on 16 vCPUs, summing to 16 min.", "r²SCAN+rVV10 single point, 2 runs (36 atoms): 17 s (12 k-points) and 42 s (16 k-points) on 4 vCPUs.", "r²SCAN+rVV10 single point with band energies, 6 runs: from 11 s (36 atoms, 16 k-points, bands at 1 k-point) to 6.0 min (108 atoms, 6 k-points, bands at 12 k-points, cell with vacuum) on 16 vCPUs (AMD EPYC), summing to 17 min.", "r²SCAN+rVV10 single point with band energies (36 atoms, 9 k-points, bands at 1 k-point): 9 s on 4 vCPUs (AMD EPYC).", "HSE06 single point (36 atoms, 9 k-points): 20 s on 32 vCPUs (AMD EPYC).", "HSE06 single point, 4 runs (72 atoms, cell with vacuum): from 44 s (1 k-point) to 3.7 min (4 k-points) on 16 vCPUs (AMD EPYC), summing to 7.4 min.", "Together these used 20 vCPU-hours.", "These runs were for 5 cuts of its faces together."]}}